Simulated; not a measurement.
{"formula": "Eu2InNbO6", "space_group": "P2_1/c", "property": "Bader charges", "method": {"name": "r²SCAN, with Bader's analysis of the density", "program": "our DFT code", "known_error": "In our tests on over 100 crystals, our DFT code's and VASP's mean charges of an element differed by 0.01 e in the median, and by about 0.3 e at most, in perchlorates, where our DFT code's match a calculation with all the electrons."}, "notes": ["A Bader charge is not an oxidation state: in a salt it's usually smaller, and in an alloy it also counts how the atoms share the space.", "Our own script averages the atoms' charges, and gives any maximum of the density on a bond between two like atoms of a non-metal or metalloid to those atoms.", "The remaining notes are on the crystal's structure and ground state.", "r²SCAN can make the volume of a compound of divalent Eu 5% too small.", "r²SCAN puts europium's filled 4f states too high, so the real gap may be much wider than r²SCAN's.", "r²SCAN can choose the wrong magnetic order, or give one to a crystal that really has none."], "caution": "The crystal's structure or ground state is in some doubt; see the notes after the results.", "structure": {"cell": {"a": 5.675, "b": 5.792, "c": 9.866, "beta": 125.07}, "sites": [["Eu", "4e", 0.2613, 0.046, 0.7493], ["In", "2a", 0, 0, 0], ["Nb", "2d", 0.5, 0, 0.5], ["O", "4e", 0.1722, 0.0241, 0.2595], ["O", "4e", 0.2613, 0.7003, 0.044], ["O", "4e", 0.3504, 0.2193, 0.0485]], "relaxed_in": "r²SCAN", "starting_structure": "a guess, made by putting other elements into another crystal's structure, and relaxing or resizing it with learned potentials"}, "values": {"mean_charges_e": {"Eu": 1.68, "In": 1.97, "Nb": 2.74, "O": -1.34}, "mean_basin_volumes_Å3": {"Eu": 17.0, "In": 11.2, "Nb": 9.2, "O": 13.1}}, "ground_state": {"method": "r²SCAN", "program": "our DFT code", "energy_above_hull_meV_per_atom": 9, "magnetic_order": "ferromagnetic"}, "notes_on_the_results": {"notes": ["The remaining notes are on the crystal's structure and ground state.", "Going by its formulas, the lowest mixture of competing phases holds more trivalent Eu than the crystal does. r²SCAN binds that ion too weakly, and so puts the crystal too low against that mixture."]}, "run_times": {"this_property": ["Our DFT code, r²SCAN single point with Bader charges (20 atoms, 160 k-points, spin-polarised): 1.8 min on 16 vCPUs (Intel Xeon)."]}}